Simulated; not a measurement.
{"formula": "Zr4C3Sb", "space_group": "P6_3/mmc", "property": "optical response and colour of a metal", "method": {"name": "r²SCAN", "program": "dft", "known_error": "In our tests on 21 metals, its reflectance near 633 nm missed the measured one by 4 percentage points in the median, but by 19 to 28 in copper, TiN and AuAl₂, and in an earlier test by 38 in VN."}, "notes": ["The spectrum is that of independent particles, without local fields or spin–orbit coupling. The free electrons' damping isn't calculated, but taken as 0.1 eV. The transitions between bands are smeared by 0.1 eV, and their lifetimes, which would smooth peaks and dips, are left out.", "A reflectance is a flat surface's at normal incidence, and the colour is that of its mirror reflection in daylight. They and ε are means over polarisations. The film is free-standing and has that mean ε, and the sunlight is AM1.5G. The sphere is far smaller than the wavelength, and a value for a range is a mean over photon energy.", "The lowest plasmon is taken as the first energy at which ε₁ rises through zero with an ε₂ under 2, or under 5 if that zero is sharp. The strongest peak of energy loss can lie far higher. Over 8 eV ε₁ often grazes zero, so the plasmon can be many eV wide, and another zero could have counted. Its energy hasn't been tested against measurement."], "structure": {"cell": {"a": 3.388, "c": 24.919}, "sites": [["Zr", "4e", 0, 0, 0.157], ["Zr", "4f", "1/3", "2/3", 0.0524], ["C", "2a", 0, 0, 0], ["C", "4f", "1/3", "2/3", 0.6105], ["Sb", "2c", "1/3", "2/3", 0.25]], "relaxed_in": "r²SCAN", "starting_structure": "a guess, made by putting other elements into a known structure and scaling its cell"}, "values": {"unscreened_plasma_energy_of_free_electrons_eV": 4.17, "least_unscreened_plasma_energy_over_polarisations_eV": 2.87, "polarisation_of_plasmon_and_onset": "across c", "lowest_plasmon_eV": 19.43, "interband_onset_eV": null, "reflectance_percent": {"450 nm": 42, "550 nm": 46, "633 nm": 54, "650 nm": 55}, "permittivity_at_633_nm": {"ε1": -2.8, "ε2": 15}, "interband_ε2": {"0.5 eV": 61, "0.75 eV": 40, "1 eV": 28, "1.25 eV": 27, "1.5 eV": 20, "2 eV": 14, "3 eV": 12, "5 eV": 8.6}, "plasmonic_quality_−ε1/ε2_at_633_nm": 0.19, "colour_CIELAB": {"L*": 74, "a*": 2, "b*": 6, "C*": 7}, "sunlight_absorbed_by_an_opaque_piece_percent": 44, "daylight_through_a_10_nm_film_percent": 32, "width_of_hyperbolic_range_eV": 0.0, "absorption_of_a_small_sphere_in_water_um2_per_um3": {"400 to 700 nm": 18, "700 to 1350 nm": 6.0}, "mean_interband_ε2_from_800_to_2500_nm": 33}, "ground_state": {"method": "r²SCAN", "program": "dft", "energy_above_hull_meV_per_atom": 1, "magnetic_order": "none"}, "notes_on_the_results": {"notes": ["The free electrons' plasma energy is 4.17 eV (4.7 across c and 2.9 along c). The plasmon is given for light polarised across c, where the crystal conducts best. That polarisation's ε₁ first rises through zero at 2.20 eV, but with an ε₂ of 12 that is too damped to count as a plasmon. The lowest zero that is sharp, or has little loss, is the plasmon at 19.43 eV.", "For light polarised across c, the ε₂ of the transitions between bands is already over 1 at 0.3 eV, the lowest energy that is looked at, so no onset is given. A clear window, in which it stays under 1 just above the plasmon, is looked for only where the plasmon lies under 5 eV.", "At 633 nm, by axis, ε is −4.7 + 14i across c and 1.0 + 17i along c. Depending on the polarisation, it reflects 56% across c and 50% along c, a contrast of 6 points.", "The absorption of a small sphere of it in water has no strong, clear peak between 0.5 and 5 eV, but rises to 52 μm² per μm³ by 5 eV. The sphere's plasmon needs ε₁ near −3.5 and a small ε₂.", "From 4.40 eV to 5.61 eV, ε₁ is negative for one polarisation and positive for another, and that is the widest of several such stretches. But to count as hyperbolic it has to be larger in size than ε₂ in both, and no such range is 0.05 eV wide. Within that stretch it comes nearest at 5.40 eV, where ε is −0.80 + 7.6i across c and 1.8 + 9.5i along c."]}, "run_times": {"this_property": ["r²SCAN single point with independent-particle optics (16 atoms, 338 k-points, 191 bands, k·p interpolation between the k-points): 2.3 min on 4 vCPUs (AMD EPYC)."]}}